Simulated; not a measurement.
{"formula": "Ba3CaRu2O9", "space_group": "P-3m1", "property": "pair of antisites", "of": {"defect": "Ca and Ru on each other's sites", "charge": 0}, "method": {"name": "r²SCAN supercell, relaxed in a fixed cell", "program": "dft", "known_error": "It wasn't checked against measurement; in our tests larger cells changed it by up to 0.52 eV, and may change it by more where the two atoms aren't neighbours or leave their sites."}, "notes": ["Two nearby atoms of unlike elements, from among Ba, Ca and Ru, were exchanged in an antiferromagnetic supercell of 90 atoms that repeats every 10.1 Å, and all atoms were relaxed in the fixed cell.", "Only the neutral defect was calculated, though in a crystal with a gap a charged one may cost less.", "An element's sites are numbered in the order in which the structure lists them.", "The remaining notes are on the crystal's structure and ground state.", "r²SCAN can choose the wrong magnetic order, or give one to a crystal that really has none."], "caution": "The crystal's structure or ground state is in some doubt; see the notes after the results.", "structure": {"cell": {"a": 5.814, "c": 7.162}, "sites": [["Ba", "1a", 0, 0, 0], ["Ba", "2d", "1/3", "2/3", 0.3287], ["Ca", "1b", 0, 0, 0.5], ["Ru", "2d", "1/3", "2/3", 0.838], ["O", "3e", 0.5, 0, 0], ["O", "6i", 0.1794, 0.8206, 0.687]], "relaxed_in": "r²SCAN", "starting_structure": "a calculated one from the Materials Project"}, "values": {"energy_to_exchange_two_nearby_atoms_eV": 3.43}, "ground_state": {"method": "r²SCAN", "program": "dft", "energy_above_hull_meV_per_atom": 0, "magnetic_order": "antiferromagnetic"}, "notes_on_the_results": {"notes": ["The cheapest pair is Ca–Ru (4.14 Å), whose exchange takes 3.43 eV.", "The mean distance to the atoms that were nearest to each site goes from 2.25 to 1.99 Å with Ru on Ca's site (6 O, which end at 1.84 to 2.07 Å) and from 1.97 to 2.22 Å with Ca on Ru's site (6 O, which end at 2.14 to 2.32 Å). The distances that shorten by 0.4 Å or more, to under 3.6 Å, are 1 O–Ru from 2.25 to 1.84 Å, 2 O–O from 3.13 to 2.69 Å and 2 O–O from 3.23 to 2.77 Å.", "The exchanged atoms' moments: Ru +1.3 μB, against +1.4 on its own site. Each is counted in a sphere whose size follows the atom's shortest bond, so part of a change can come from that. The crystal's gap in r²SCAN is 1.25 eV, and the swap leaves no level deep in it, and no free electrons or holes. Its empty levels lie down to about 0.1 eV under the conduction band, and its filled levels lie up to about 0.1 eV above the valence band.", "A learned potential (PET-OMat) gave DFT its first guesses, and found no other low minimum by pushing the atoms around this pair, leaving aside any in which it goes back. Also relaxed: Ba1–Ca (3.58 Å) from a pushed guess, 0.12 eV higher; Ba2–Ca (3.57 Å), 0.22 eV higher; Ba1–Ca (3.58 Å) from its first guess, 0.24 eV higher. Further pairs were relaxed only with that potential, which puts Ba1–Ru (3.55 Å), Ba2–Ru (3.65 Å) and Ba2–Ru (3.51 Å) higher, though it can misrank them, but can't rule out Ba2–Ru (3.56 Å).", "The remaining notes are on the crystal's structure and ground state.", "Without a U, the gap in r²SCAN of a compound with moments on an open d shell can be several times too narrow.", "The ground state leaves out spin–orbit coupling, which is strong on Ru, and can change or remove the moments, and with them the order and any gap."]}, "run_times": {"this_property": ["The learned potential PET-OMat, relaxations of a supercell with an antisite pair (90 atoms, 7 defect positions): 82 s on 16 vCPUs (AMD EPYC).", "r²SCAN relaxation in a fixed cell, 5 runs (90 atoms, 2×2×2 k-mesh, spin-polarised): from 67 s to 3.0 min (both of those: 5 steps) on 16 vCPUs (Intel Xeon), summing to 11 min.", "r²SCAN single point, 3 runs (90 atoms, spin-polarised): from 1.7 min (2×2×2 k-mesh) to 3.2 min (18 k-points) on 16 vCPUs (Intel Xeon), summing to 7.1 min.", "r²SCAN single point, 2 runs (15 atoms, spin-polarised): 29 s (48 k-points) and 45 s (108 k-points) on 4 vCPUs (Intel Xeon).", "Together these used 5.3 vCPU-hours.", "Its runs, timed or not, include those on the perfect crystal."]}}